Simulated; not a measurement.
{"formula": "PtVS2", "space_group": "R-3m", "property": "Bader charges", "method": {"name": "r²SCAN, with Bader's analysis of the density", "program": "our DFT code", "known_error": "In our tests on over 100 crystals, our DFT code's and VASP's mean charges of an element differed by 0.01 e in the median, and by about 0.3 e at most, in perchlorates, where our DFT code's match a calculation with all the electrons."}, "notes": ["A Bader charge is not an oxidation state: in a salt it's usually smaller, and in an alloy it also counts how the atoms share the space.", "Our own script averages the atoms' charges, and gives any maximum of the density on a bond between two like atoms of a non-metal or metalloid to those atoms.", "Electrons between the atoms, as in an electride, count as an atom's unless the density has a maximum there.", "The values leave out spin–orbit coupling.", "The remaining notes are on the crystal's structure and ground state.", "Without a U, r²SCAN can turn an insulating sulfide or selenide with moments into a metal, as r²SCAN did GaV₄S₈ in our tests, though most such metals had no gap in HSE06 either."], "caution": "The crystal's structure or ground state is in some doubt; see the notes after the results.", "structure": {"cell": {"a": 3.112, "c": 22.448}, "sites": [["Pt", "3a", 0, 0, 0], ["V", "3b", 0, 0, 0.5], ["S", "6c", 0, 0, 0.1012]], "relaxed_in": "r²SCAN", "starting_structure": "a calculated one from the Alexandria database"}, "values": {"mean_charges_e": {"Pt": 0.11, "V": 1.44, "S": -0.77}, "mean_basin_volumes_Å3": {"Pt": 20.1, "V": 8.5, "S": 17.1}}, "ground_state": {"method": "r²SCAN", "program": "our DFT code", "energy_above_hull_meV_per_atom": 195, "magnetic_order": "antiferromagnetic", "kind_of_order_is_decided_in_this_method": false}, "notes_on_the_results": {"notes": ["The remaining notes are on the crystal's structure and ground state.", "The magnetic order is undecided, since the lowest states are too close to rank with confidence. DFT often gives a metal weak moments that the real one lacks, so this one's may not be real."]}, "run_times": {"this_property": ["Our DFT code, r²SCAN single point with Bader charges (8 atoms, 2,592 k-points, spin-polarised): 99 s on 16 vCPUs (Intel Xeon)."]}}